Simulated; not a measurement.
{"material": "amorphous SiO₂/largely crystalline HfO₂ with an oxide layer of 50% Li and 50% Sn, at 3.6×10¹⁴ cations/cm²", "family": "thinner and thicker dipole layers between amorphous silica and largely crystalline hafnia", "design": {"dopant": "Sn", "codopant": "Li", "share": 50, "cations": 4}, "added_cations_1e14_per_cm2": {"Li": 1.81, "Sn": 1.81}, "method": "Learned potentials made this structure. NEP89 quenched the two films, and PET-MAD relaxed them, and then, with every mass set to 25 u, melted the middle of the stack at 5000 K, held it at 3200 K for 4.5 ps, cooled it to 1400 K in 9 ps and then to 100 K, and relaxed it. r²SCAN at 500 eV (PAW, Γ point, dipole correction) then relaxed it for up to 12 steps, towards 0.12 eV/Å. Atoms tagged 0 stayed where the potentials put them, and those tagged 2 moved as one body. The undoped stacks' and crystalline oxides' values were calculated beforehand in the DFT code, with the same PAW files. A threshold shift is the vacuum step of a blank, which is the same stack with a layer of HfO₂, less this stack's. The blank's layer has as many cations as this one. What HSE06 adds to the blank is taken from a blank with eight. No cell was tested for whether bonds still join the silica to the hafnia.", "check_against_measurements": "At this dose the method failed its check. With La, Al and Y, mean shifts from the blank were 0.165 V off, where predicting no shift gives 0.166, though the three came out in the measured order. From the stack with no layer, which wasn't the check's zero, they were 0.05 V off. The measured values were interpolated or scaled from other doses, and the other elements and quantities are unchecked at this one. No measured shift was compared for Li. No measured shift was compared for Sn.", "limits": "There is no silicon channel, gate metal or fixed charge, and the layer was put at the interface by hand. The potentials have no explicit long-range electrostatics. PET-MAD's energies favour large dipoles more than r²SCAN's do, so it probably exaggerates differences between layers. The slab's free faces can set its gap. The melt's height is fixed by an assumed volume for each oxide, which the added thickness mostly repeats.", "note": "This is one small glass. Its step scatters from glass to glass by 0.6 to 1.2 V, depending on the layer, so only the mean of many is a prediction. A state's shares are as the DFT code divides it among the atoms, and another division would give other shares.", "zero_of_the_shifts": "The blank only adds HfO₂ to HfO₂, which should shift nothing, yet its vacuum step lies 0.21 ± 0.05 V from that of the stack with no layer, for an unknown cause. So the zero of these shifts is unsure by about that much, and those from the blank were mostly more negative than the measured ones.", "threshold_shift_of_all_cells_V": {"mean": -0.306, "standard_error": 0.077, "cells": 124, "mean_from_the_stack_with_no_layer": -0.094}, "r2SCAN": {"vacuum_step_hafnia_less_silica_eV": -1.404, "slab_gap_eV": 3.797, "highest_filled_state_shares": {"O": 0.95, "Si": 0.0, "Hf": 0.05, "Li": 0.0, "Sn": 0.0}, "lowest_empty_state_shares": {"O": 0.53, "Si": 0.02, "Hf": 0.21, "Li": 0.0, "Sn": 0.24}, "threshold_shift_V": -0.139, "largest_force_left_eV_per_angstrom": 0.11, "dopants": {"Li": {"effective_coordination_number": 2.9, "oxygen_bond_angstrom": 1.963, "share_of_its_oxygens_on_Si": 0.67, "share_of_its_oxygens_on_Hf": 0.83}, "Sn": {"effective_coordination_number": 5.63, "oxygen_bond_angstrom": 2.091, "share_of_its_oxygens_on_Si": 0.33, "share_of_its_oxygens_on_Hf": 0.92}}, "Si_O_Si_bridges": 42, "oxygens_on_one_Si": 12, "O_O_bonds": 0}, "structure_from_the_learned_potentials": {"cell_angstrom": [10.5, 10.5, 28.0], "elements": "O Si Si Si O O O Si O O O O O O O Si O O Si Si O O Si O O Si O O Si O Si O Si O Si O O O Si O O O O O Si Si O O O Si O O O O Si O O Si O O O O O Si O Si O Si Si Si O O O O O Hf O Hf O O Hf Hf Hf Hf Hf O O O Hf O O O O Hf O Hf O O O O O O O O O O O O O Hf O Hf Hf O Hf Hf O O O O Hf Hf O O O Hf O O Hf O Hf Hf Hf O O O Hf O O O O Hf O O O O O Li O O Sn Li Sn", "tags": "111010100110101011000100100011101000011111101111011010101000010100111010111121111111212121222221221212221222122122211111211122211122221122122121111111111", "positions_angstrom": [[2.146, 5.464, 12.081], [6.823, 9.578, 10.683], [3.019, 6.243, 10.951], [6.634, 8.382, 7.692], [2.65, 9.623, 12.099], [3.826, 2.789, 9.007], [6.91, 0.706, 10.731], [9.465, 2.589, 8.459], [0.504, 2.255, 7.996], [10.052, 8.422, 13.477], [1.937, 6.812, 9.877], [0.215, 10.23, 7.953], [4.459, 8.937, 13.847], [9.564, 5.928, 6.272], [5.443, 9.225, 11.449], [0.152, 10.073, 6.318], [0.291, 3.436, 12.192], [5.835, 3.206, 10.959], [8.408, 1.641, 6.023], [4.251, 2.934, 7.467], [5.741, 6.997, 7.694], [3.799, 7.35, 11.781], [5.97, 5.375, 7.615], [7.142, 5.053, 6.551], [7.71, 9.391, 14.042], [5.689, 0.572, 6.285], [8.088, 7.968, 7.148], [10.138, 7.206, 8.583], [9.813, 3.878, 10.96], [8.146, 8.927, 11.366], [5.624, 4.716, 10.459], [8.391, 1.663, 7.658], [3.158, 2.024, 10.313], [6.766, 9.087, 9.134], [2.854, 0.858, 6.33], [1.548, 0.157, 5.658], [4.211, 0.313, 5.615], [1.723, 1.221, 10.077], [0.322, 6.586, 9.905], [4.227, 6.673, 15.111], [6.241, 5.699, 11.592], [5.981, 1.656, 13.027], [2.797, 3.056, 11.508], [4.683, 4.481, 7.168], [9.103, 7.938, 12.237], [3.588, 8.194, 15.01], [8.133, 1.584, 14.644], [9.425, 2.569, 10.077], [3.076, 2.492, 6.405], [7.521, 5.379, 12.531], [0.113, 4.979, 10.084], [6.43, 4.784, 9.05], [10.153, 7.313, 11.17], [9.149, 4.119, 8.063], [8.738, 0.159, 14.145], [2.651, 0.53, 7.941], [4.107, 5.269, 10.242], [9.586, 7.378, 7.049], [9.504, 0.503, 5.624], [8.792, 3.213, 5.624], [6.974, 1.133, 5.434], [4.333, 1.108, 10.917], [6.045, 9.573, 6.779], [4.093, 8.869, 12.259], [5.433, 1.809, 7.321], [8.686, 4.574, 6.569], [8.505, 4.506, 11.597], [5.786, 1.656, 11.443], [1.834, 3.932, 12.458], [1.196, 0.878, 8.575], [8.197, 6.779, 12.941], [10.424, 8.464, 6.152], [6.638, 0.346, 17.003], [3.51, 6.12, 17.805], [1.627, 2.549, 18.983], [0.013, 9.338, 18.464], [10.288, 1.225, 20.751], [2.733, 4.538, 18.493], [5.116, 7.847, 18.828], [10.317, 8.207, 16.87], [6.475, 2.865, 14.558], [9.693, 6.377, 17.718], [10.237, 3.308, 18.385], [6.654, 9.456, 18.31], [6.788, 5.004, 22.139], [1.519, 7.822, 18.943], [5.039, 8.956, 22.504], [4.964, 2.672, 18.875], [5.039, 7.588, 21.033], [2.041, 8.479, 14.697], [3.283, 3.754, 20.553], [6.787, 6.472, 20.745], [10.291, 3.753, 20.556], [10.287, 5.003, 22.142], [3.285, 1.224, 20.748], [1.229, 9.825, 13.469], [5.034, 3.707, 22.504], [1.54, 8.953, 22.505], [4.666, 10.347, 18.691], [10.286, 6.472, 20.749], [6.067, 5.208, 17.502], [1.539, 3.706, 22.516], [1.536, 0.896, 22.566], [8.537, 0.899, 22.565], [8.727, 10.235, 18.325], [8.534, 6.151, 22.563], [6.794, 3.752, 20.556], [5.038, 0.897, 22.558], [8.795, 7.662, 18.946], [5.038, 2.338, 21.032], [6.795, 9.001, 20.55], [2.976, 2.371, 15.194], [1.537, 7.588, 21.031], [1.536, 6.149, 22.563], [8.538, 7.59, 21.031], [8.405, 1.227, 16.839], [4.584, 3.381, 14.687], [9.384, 10.234, 15.646], [8.858, 6.339, 15.925], [6.896, 8.124, 16.765], [10.287, 10.25, 22.136], [3.435, 1.383, 18.154], [8.454, 2.307, 18.867], [9.928, 0.461, 13.106], [3.289, 6.473, 20.749], [6.79, 10.253, 22.135], [10.29, 9.002, 20.549], [7.098, 2.876, 16.547], [6.819, 3.675, 18.355], [3.938, 8.631, 16.555], [1.537, 2.34, 21.04], [8.539, 2.342, 21.038], [3.286, 10.249, 22.135], [8.542, 3.707, 22.515], [10.163, 2.31, 16.75], [8.69, 4.726, 18.286], [3.286, 5.002, 22.14], [6.791, 1.224, 20.746], [3.744, 0.96, 16.319], [5.039, 6.15, 22.566], [8.541, 8.956, 22.506], [5.222, 6.824, 16.938], [3.287, 9.001, 20.548], [1.771, 1.065, 14.222], [7.152, 4.528, 13.828], [2.915, 3.309, 16.992], [2.03, 3.838, 14.037], [3.676, 5.081, 14.335], [1.851, 10.357, 18.276], [0.824, 5.068, 18.1], [3.258, 8.822, 18.453], [0.15, 2.118, 13.75], [8.664, 8.228, 15.439]]}, "structure_after_r2SCAN": {"cell_angstrom": [10.5, 10.5, 28.0], "elements": "O Si Si Si O O O Si O O O O O O O Si O O Si Si O O Si O O Si O O Si O Si O Si O Si O O O Si O O O O O Si Si O O O Si O O O O Si O O Si O O O O O Si O Si O Si Si Si O O O O O Hf O Hf O O Hf Hf Hf Hf Hf O O O Hf O O O O Hf O Hf O O O O O O O O O O O O O Hf O Hf Hf O Hf Hf O O O O Hf Hf O O O Hf O O Hf O Hf Hf Hf O O O Hf O O O O Hf O O O O O Li O O Sn Li Sn", "tags": "111010100110101011000100100011101000011111101111011010101000010100111010111121111111212121222221221212221222122122211111211122211122221122122121111111111", "positions_angstrom": [[2.167, 5.45, 12.072], [6.856, 9.566, 10.682], [3.031, 6.238, 10.941], [6.634, 8.382, 7.692], [2.702, 9.629, 12.13], [3.826, 2.789, 9.007], [6.944, 0.695, 10.715], [9.465, 2.589, 8.459], [0.504, 2.255, 7.996], [10.098, 8.348, 13.492], [1.948, 6.814, 9.87], [0.215, 10.23, 7.953], [4.53, 8.881, 13.845], [9.564, 5.928, 6.272], [5.478, 9.213, 11.448], [0.152, 10.073, 6.318], [0.33, 3.419, 12.183], [5.849, 3.19, 10.943], [8.408, 1.641, 6.023], [4.251, 2.934, 7.467], [5.741, 6.997, 7.694], [3.815, 7.344, 11.763], [5.97, 5.375, 7.615], [7.142, 5.053, 6.551], [7.752, 9.327, 14.054], [5.689, 0.572, 6.285], [8.088, 7.968, 7.148], [10.138, 7.206, 8.583], [9.839, 3.87, 10.962], [8.175, 8.909, 11.37], [5.63, 4.703, 10.459], [8.391, 1.663, 7.658], [3.175, 2.011, 10.31], [6.766, 9.087, 9.134], [2.854, 0.858, 6.33], [1.548, 0.157, 5.658], [4.211, 0.313, 5.615], [1.734, 1.216, 10.074], [0.333, 6.58, 9.896], [4.294, 6.628, 15.109], [6.256, 5.669, 11.597], [6.03, 1.626, 13.003], [2.835, 3.038, 11.517], [4.683, 4.481, 7.168], [9.124, 7.91, 12.243], [3.656, 8.152, 15.009], [8.183, 1.526, 14.635], [9.438, 2.567, 10.076], [3.076, 2.492, 6.405], [7.536, 5.349, 12.534], [0.125, 4.972, 10.077], [6.43, 4.784, 9.05], [10.169, 7.301, 11.164], [9.149, 4.119, 8.063], [8.776, 0.098, 14.131], [2.651, 0.53, 7.941], [4.116, 5.26, 10.236], [9.586, 7.378, 7.049], [9.504, 0.503, 5.624], [8.792, 3.213, 5.624], [6.974, 1.133, 5.434], [4.356, 1.091, 10.901], [6.045, 9.573, 6.779], [4.135, 8.849, 12.262], [5.433, 1.809, 7.321], [8.686, 4.574, 6.569], [8.528, 4.475, 11.614], [5.813, 1.638, 11.421], [1.869, 3.917, 12.457], [1.196, 0.878, 8.575], [8.211, 6.75, 12.934], [10.424, 8.464, 6.152], [6.702, 0.3, 16.993], [3.58, 6.069, 17.799], [1.704, 2.499, 18.977], [0.069, 9.259, 18.463], [10.376, 1.167, 20.747], [2.813, 4.493, 18.495], [5.198, 7.799, 18.813], [10.394, 8.152, 16.844], [6.533, 2.804, 14.551], [9.791, 6.302, 17.675], [10.316, 3.253, 18.377], [6.724, 9.417, 18.301], [6.876, 4.946, 22.135], [1.6, 7.753, 18.934], [5.127, 8.898, 22.5], [5.046, 2.611, 18.874], [5.127, 7.53, 21.03], [2.109, 8.448, 14.702], [3.371, 3.695, 20.55], [6.876, 6.413, 20.741], [10.379, 3.695, 20.553], [10.375, 4.944, 22.138], [3.374, 1.166, 20.744], [1.266, 9.781, 13.482], [5.123, 3.648, 22.5], [1.628, 8.894, 22.501], [4.733, 10.297, 18.687], [10.375, 6.414, 20.745], [6.133, 5.16, 17.531], [1.628, 3.648, 22.512], [1.625, 0.837, 22.562], [8.626, 0.841, 22.561], [8.799, 10.179, 18.309], [8.622, 6.092, 22.559], [6.883, 3.693, 20.552], [5.127, 0.839, 22.554], [8.938, 7.594, 18.933], [5.126, 2.28, 21.029], [6.883, 8.943, 20.546], [2.997, 2.319, 15.205], [1.625, 7.529, 21.027], [1.624, 6.091, 22.559], [8.626, 7.531, 21.027], [8.476, 1.176, 16.828], [4.636, 3.285, 14.705], [9.451, 10.179, 15.624], [8.944, 6.274, 15.881], [6.985, 8.074, 16.776], [10.376, 10.191, 22.133], [3.497, 1.332, 18.155], [8.54, 2.253, 18.859], [9.952, 0.396, 13.075], [3.377, 6.415, 20.745], [6.878, 10.194, 22.131], [10.378, 8.944, 20.546], [7.16, 2.82, 16.541], [6.897, 3.615, 18.345], [4.012, 8.583, 16.555], [1.625, 2.282, 21.036], [8.628, 2.284, 21.034], [3.375, 10.191, 22.131], [8.631, 3.649, 22.511], [10.239, 2.259, 16.739], [8.77, 4.676, 18.262], [3.375, 4.943, 22.136], [6.879, 1.165, 20.742], [3.736, 0.888, 16.317], [5.127, 6.091, 22.562], [8.629, 8.898, 22.503], [5.29, 6.765, 16.943], [3.375, 8.943, 20.544], [1.775, 1.026, 14.227], [7.15, 4.49, 13.825], [2.996, 3.268, 16.995], [2.092, 3.807, 14.032], [3.752, 5.013, 14.35], [1.913, 10.295, 18.308], [0.91, 4.998, 18.047], [3.326, 8.774, 18.446], [0.174, 2.064, 13.704], [8.734, 8.175, 15.444]]}, "run_times": ["melt and quench of 2 cells with the learned potential PET-MAD, 64 runs (153 atoms): 2,410 to 6,810 s each on 4 vCPUs (AMD EPYC, Intel Xeon).", "r²SCAN relaxation, 128 runs (153 atoms): 100 to 807 s each on 16 vCPUs (AMD EPYC, Intel Xeon).", "HSE06 single point, 4 runs (153 atoms): 536 to 932 s each on 16 vCPUs (AMD EPYC, Intel Xeon)."]}